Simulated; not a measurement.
{"formula": "NaCaSiO3(OH)", "space_group": "P2_1", "property": "point defect", "of": {"defect": "Na vacancy"}, "method": {"name": "r²SCAN supercell at one k-point, searched from several starting structures in PBEsol, corrected for its size, and set against HSE06's band edges", "program": "VASP 6.6.1, with our DFT code for the band edges and the permittivity, and pydefect 0.10.1 for the correction", "known_error": "This sort of defect wasn't checked systematically, but donors' levels deeper than 0.1 eV were 0.4 eV from measured ones on average, and anion vacancies' 0.6 eV, and localised holes were up to 0.8 eV too deep; formation energies were 0.5 eV off for Schottky and Frenkel pairs, nearly all in halides, and a like calculation of neutral oxygen vacancies was 0.8 eV off."}, "notes": ["Charges from +1 to −1 were calculated, in a supercell of 96 atoms whose images lie 9.8 Å apart. There, at one mean-value k-point, away from Γ, VASP relaxed five defect structures with PBEsol, and then, with r²SCAN, the best at each charge that the defect held. A relaxation stops, often at its first step in the second functional, once it is predicted to gain under 4 meV more in the first or 8 meV in the second, and that gain is counted. One that runs out of steps may have up to 50 meV left. The size correction (after Kumagai and Oba) uses a static permittivity of 6.8 to 12.1 by axis.", "The remaining notes are on the crystal's structure and ground state.", "The gap in r²SCAN is typically 20 to 30% too narrow, by our tests."], "caution": "Some of these results are doubtful; see the notes after them.", "values": {"host_band_gap_eV": 6.29, "stable_charges": [0, -1], "further_charges_may_be_stable": true, "transition_levels": [{"charges": "0/-1", "above_valence_band_eV": 1.88, "below_conduction_band_eV": 4.41, "kind": "hole localised at the defect"}], "formation_energy_with_fermi_level_at_valence_band_top_eV": {"0": 1.48, "-1": 3.36}, "formation_energy_with_fermi_level_in_mid_gap_eV": 0.21, "growth_for_these_energies": {"favours_the_defect": "most", "chemical_potentials_from_elements_at_0_K_eV": {"Na": -2.46}, "in_equilibrium_with": ["O₂ gas at 1000 K and 1 bar", "solid NaOH·4H₂O from the Materials Project", "solid Ca₂SiO₃(OH)₂ from the Materials Project", "solid NaCa₂Si₃O₈(OH) from the Materials Project"]}, "opposite_growth": {"chemical_potentials_from_elements_at_0_K_eV": {"Na": -1.68}, "in_equilibrium_with": ["H₂ gas at 1000 K and 1 bar", "solid Ca(OH)₂ from the Materials Project", "solid Na₂SiO₃ from the Materials Project", "solid Ca₂SiO₄ from the Materials Project"], "adds_to_formation_energy_eV": 0.78}, "unpaired_electrons": {"0": 1, "-1": 0}, "capture_of_a_carrier": {"charge_before": 0, "captures": "electron", "zero_phonon_line_eV": 4.41, "relaxation_energy_eV": 1.63, "mean_phonon_energy_meV": 114, "huang_rhys_factor": 14.3, "classical_barrier_to_nonradiative_capture_eV": 1.19, "emission_peak_if_radiative_eV": 2.78, "emission_width_at_300_K_eV": 1.03}}, "structure": {"cell": {"a": 5.4, "b": 7.033, "c": 5.453, "beta": 116.46}, "sites": [["Na", "2a", 0.1376, 0, 0.2572], ["Ca", "2a", 0.504, 0.2516, -0.007], ["H", "2a", 0.4603, 0.268, 0.4639], ["Si", "2a", 0.1566, 0.5116, 0.3737], ["O", "2a", 0.1755, 0.0024, 0.802], ["O", "2a", 0.2651, 0.5047, 0.7032], ["O", "2a", 0.2885, 0.6928, 0.2884], ["O", "2a", 0.2888, 0.315, 0.2948]], "relaxed_in": "r²SCAN", "starting_structure": "a measured one from the Crystallography Open Database"}, "ground_state": {"method": "r²SCAN", "program": "our DFT code", "energy_above_hull_meV_per_atom": 0, "magnetic_order": "none"}, "notes_on_the_results": {"notes": ["Aligned by the mean electrostatic potential, HSE06's valence-band top lies 0.78 eV below r²SCAN's, and its conduction-band bottom 0.26 eV above r²SCAN's, whose gap is 5.25 eV with the supercell's settings. Unless it is said below, a deep level stays put while those edges move, so its depth changes by that edge's shift.", "At the level (0/−1) the hole is localised on a single O (one with 1 Ca and 1 Si neighbours). Its energy is taken from the orbital that it empties, in the distorted cell with that orbital filled, since r²SCAN would spread it out, and moves with the valence-band top from r²SCAN to HSE06. It isn't known whether the defect can turn positive, since no starting structure put a second hole into the first one's distortion.", "At a charge of −1, its 4 nearest O (at first 2.28 to 2.58 Å away) move about 0.15 Å outwards, and its 2 nearest H (at first 2.47 to 2.60 Å away) move about 0.05 Å inwards. At a charge of 0 the defect has the localised hole. 71% of its orbital is on one O, with 22% on another O nearby. The first O's bond to Si, of 1.61 Å, lengthens by 0.06 Å, and its bond to Ca, of 2.25 Å, lengthens by 0.14 Å. Another bond of 1.50 Å, between one H and one O, shortens by 0.48 Å. Farther out, one H at 3.10 Å moves most, by 0.43 Å.", "At a charge of 0 the defect can capture an electron from the conduction-band bottom, which frees 4.41 eV. The atoms then move, by 2.6 amu^½ Å in mass-weighted distance, and give 1.63 eV to phonons, so the emission peaks at 2.78 eV. Of that relaxation, 0.50 eV is the correction for the cell's size, mostly for the ions' polarisation beyond it. The motion and its forces are only those within the cell. By the forces that set off that motion, the phonons' mean energy is 114 meV, and so the Huang–Rhys factor is 14. That makes the band 1.02 eV wide at half its height in the cold, and 1.03 eV at 300 K. The two states' parabolas cross 1.2 eV up, which is the classical barrier to capture without light. Any error in HSE06's gap passes into these energies. Stiff modes rule the phonons' mean energy, so the Huang–Rhys factor is a lower bound. In our tests in GaN, this method's emission peaks were 0.15 to 0.9 eV too low.", "By this method a hole also traps itself in the perfect crystal, by 1.17 eV, so no more than the rest of its depth binds it to the defect.", "H₂ and O₂ are taken as no richer than at 1000 K and 1 bar, and all else is at 0 K. With the Fermi level less than 2.94 eV below the conduction-band bottom its energy is below zero, so it would form until it had pushed the Fermi level back.", "HSE06 often makes so wide a gap too narrow, by a few tenths of an eV or, in the widest, by over 2 eV, so levels may lie further from one edge or both than is given, and one just inside the true gap may be missed. The edges' error also passes into the formation energies of charged states, and of those with a shallow or localised carrier."]}, "run_times": {"this_property": ["Our DFT code, r²SCAN single point (16 atoms, 48 k-points): 11 s on 4 vCPUs (Intel Xeon Platinum 8488C).", "Our DFT code, HSE06 single point with band energies (16 atoms, 32 k-points, bands at 1 k-point): 38 s on 16 vCPUs (AMD EPYC).", "Our DFT code, r²SCAN single point with band energies (16 atoms, 96 k-points, bands at 4 k-points): 22 s on 4 vCPUs (AMD EPYC).", "Our DFT code, r²SCAN DFPT Γ-point phonons, permittivity and Born charges with their ground state (16 atoms, 48 k-points, further k-points of its own for the field's response): 29 s on 16 vCPUs (AMD EPYC).", "pydefect, finite-size charge corrections, 12 runs: 2 to 4 s each on 4 vCPUs, summing to 36 s.", "Its runs, timed or not, include those on the perfect crystal, and any on an element, but not those behind its hull of competing phases."]}}